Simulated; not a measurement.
{"title": "HF breaking the Si–N back bond (to *N) of (*N)₂(*NH)Si(OH), on β-Si₃N₄(0001) with 6.0 NH₂ and 6.0 NH per nm²", "sort": "cleavage of a back bond", "process": "chemical etching, by neutral molecules or atoms in a vacuum, with no ions, light or solvent", "equation": "(*N)₂(*NH)Si(OH) + HF(g) → (*N)(*NH)SiF(OH) + *NH", "notation": "A star marks an atom that is bound to the rest of the solid, a dot a dangling bond, and (g) one molecule or atom in the gas.", "surface": "β-Si₃N₄(0001) with 6.0 NH₂ and 6.0 NH per nm². On the reacting Si atom, OH took the place of NH₂.", "molecules": ["HF, hydrogen fluoride"], "series": [{"series": "A molecule breaks one of a surface atom's bonds (the proton's relay: none; the surface: β-Si₃N₄(0001) with 6.0 NH₂ and 6.0 NH per nm²; the site: 1; the bond: to *N (a back bond); the atom's end groups: (OH); the atom's bonds to the solid: 3)", "what_changes": "the etchant", "here": "HF"}, {"series": "A molecule breaks one of a surface atom's bonds (the etchant: HF; the proton's relay: none; the surface: β-Si₃N₄(0001) with 6.0 NH₂ and 6.0 NH per nm²; the site: 1; the atom's end groups: (OH); the atom's bonds to the solid: 3; the kind of bond: one to the solid)", "what_changes": "the bond", "here": "to *N (a back bond)"}, {"series": "A molecule breaks one of a surface atom's bonds (the etchant: HF; the proton's relay: none; the surface: β-Si₃N₄(0001) with 6.0 NH₂ and 6.0 NH per nm²; the site: 1; the bond: to *N (a back bond); the atom's bonds to the solid: 3)", "what_changes": "the atom's end groups", "here": "(OH)"}, {"series": "A molecule breaks one of a surface atom's bonds (the etchant: HF; the proton's relay: none; the atom's end groups: (OH); the atom's bonds to the solid: 3; the kind of bond: one to the solid)", "what_changes": "the surface and its site, and where an atom has unlike bonds the one that breaks", "here": "β-Si₃N₄(0001) with 6.0 NH₂ and 6.0 NH per nm²; site 1; (*N)₂(*NH)Si(OH); bond to *N (a back bond)"}, {"series": "A molecule breaks one of a surface atom's bonds (the etchant: HF; the proton's relay: none; the surface: β-Si₃N₄(0001) with 6.0 NH₂ and 6.0 NH per nm²; the site: 1; the atom's end groups at first: (OH); the kind of bond: one to the solid; the earlier steps' gas: H₂O)", "what_changes": "the number of earlier steps on that atom, and where an atom has unlike bonds the one that breaks", "here": "0, (*N)₂(*NH)Si(OH), bond to *N (a back bond)"}], "method": {"slab": "The slab was cut from the bulk crystal, with five atomic planes. Its lowest layers are held at the bulk's places, and their cut bonds are capped with H. Its top was annealed with the learned potential PET-MAD-S 1.6, and r²SCAN+rVV10 then chose among several forms. For this record DFT relaxed all but the 60 held atoms of the slab's 158 (Si₄₅N₆₈H₄₄O), in a periodic cell of 13.16 by 13.16 Å at 120° (1.50 nm²) that is 22.5 Å high. The cell's sides and the held atoms' places were set beforehand, with our DFT code, another plane-wave PAW code.", "dft": "Plane-wave PAW DFT in VASP 6.6.1, with a cutoff of 500 eV, the Γ point alone, Gaussian smearing of 0.01 eV and a dipole correction. Each gas is one molecule in a box, at the same cutoff. The PAW datasets are VASP's F_GW_new, H_GW, N_GW_new, O_GW_new and Si, whose projectors are applied in real space on slabs. Structures were converged on r²SCAN+rVV10's own forces, to 0.03 eV/Å unless a doubt says otherwise, by our optimiser, in which a learned potential only chooses the next point. Each energy is then a single point from a fresh start, with its total moment held at a whole number. Where a closed shell on a slab had orbitals that polarise easily, or a narrow gap, a start with opposed moments was tried too, and a triplet if that won, if the gap was narrow or, in r²SCAN+rVV10, if one atom had filled and empty levels close together. A molecule with a small gap was tried at other total moments. Other methods began from r²SCAN+rVV10's moments, and on a slab kept an open shell's total. The lowest state is given, and that search can miss a lower one. The values in HSE06-D3(BJ), rev-vdW-DF2 and RPBE are such single points on r²SCAN+rVV10's structures, and not those methods' own minima or saddles. RPBE has no dispersion term, so can put a state that dispersion binds, as it does a large adsorbed molecule, far too high. Short launches in RPBE start each run, seed its spins, and print the charges of r²SCAN+rVV10's orbitals, which they then hold still. Their energies and forces, of which VASP can warn, aren't used. HSE06's exact exchange is on VASP's coarser grid (PRECFOCK = Fast), which by an estimate puts about 1% of such cases off by 0.02 to 0.05 eV, or over 10% of a small value.", "search": "Paths were searched with the potential PET-MAD (PET-MAD-S 1.6, learned from r²SCAN without spin), with D3(BJ) added. From 2 choices of reacting atoms it relaxed 153 poses with the bonds half made, tried to climb from 4 of them to saddles, and drove the bonds from 16 other starts, and found 10 paths, repeats included. 3 of the lowest paths were then tried in DFT. Each saddle has a negative curvature in DFT, and was followed down on both sides. A lower path, or another reaction altogether, may exist. Any barrier between the gas and the path's start wasn't searched for in DFT. Beside those counts, a second search from 22 new starts, with another learned potential, offered DFT one further path. Adsorbed forms were then sought again, by 114 relaxations on PET-MAD, this time also keeping those in which a proton passes to a base. Some began on the nearby NH₂ groups, which was only tried for hydrogen halides. DFT relaxed none of the new forms. ", "zero_point_terms": "They are harmonic, from the vibrations of 14 atoms at and around the reacting bonds, with all the others held. DFT's are from central differences of 0.03 Å, which soften the turning of an X–H, so that a free H₂'s or HF's reads up to about 200i cm⁻¹. "}, "known_errors": ["Where 17 saddles from the same search were set against experiments, mostly for small molecules on silicon and metals, r²SCAN+rVV10's energy from the gas was off by 0.38 eV on average (70% of their mean size), and too low in 16. Against seven measured activation energies of eliminations from silanes, halodisilanes and germanes in the gas, r²SCAN+rVV10 with zero-point terms was off by 0.18 eV on average (8%), and missed our mark on the changes between like reactions (0.28 eV off, or about 100% of their mean size). On those molecules ωB97M-V (7%) and CCSD(T) (5%) met our marks. The highest step of one atom's removal didn't predict the measured activation energies of eight whole etches of Si and SiO₂, and missed our mark. Three of those, all by halogens or their atoms, had a stage for which no path to a stable product was found, and the other five were off by 0.8 eV on average (about 80%). These checks, and any counts of repeated searches, are from calculations in our DFT code, another code. The quickest 26 of 28 steps that were searched afresh in both codes had the same sort of outcome, though in one a search found only a part of the path. Their r²SCAN+rVV10 barriers and other energies differed by a mean 0.018 eV (under 2%), and by at most 0.05 eV but for two reaction energies (0.13 and 0.28 eV), whose searches probably found different products. The other 2 weren't compared.", "In a random 44 steps with a whole barrier, a harder search from another seed moved that by a mean 0.04 eV (3%), and lowered no highest saddle by over 0.05 eV, but in two it found only a barrier 0.3 or 0.5 eV (5 or 48%) higher. Of eight with a partial or stray path, it lowered one by 1.05 eV (75% of those barriers' mean). Of 11 with no barrier, it gave a saddle in one. ", "Energies are electronic ones, extrapolated to no smearing, with no zero-point, thermal or entropy terms and no spin–orbit coupling. They hold for this slab and coverage, and the slab's size wasn't varied for this case.", "A lower adsorbed form may still lie nearby. "], "doubts": ["The crystal's own narrow channels run straight through the slab, to its held back."], "reacting_bonds": {"mechanism_searched": "The reacting Si atom gains F, and the N atom from which it parts gains H.", "site_and_mechanism": "directly", "bonds_to_form": ["Si85–F159", "N79–H160"], "bonds_to_break": ["F159–H160", "Si85–N79"]}, "outcome": "Three saddles were found on the path. On the way other bonds change, and later change back (in intermediate 1, N103–H158 and O157–H160 formed, and O157–H158 parted). A proton is held on the way by the surface's own N and O, so the surface helps this path as a base or a relay would. The proton goes by way of an OH on the reacting atom itself, while a neighbouring NH holds that OH's own proton. ", "values": [{"quantity": "barrier", "definition": "The energy of saddle 3 less that of the path's start. It's the path's largest rise from a minimum to a later saddle. Each method takes its own largest such value, among the sound states that it calculated, so in RPBE it's from the path's start to saddle 2.", "eV": {"r²SCAN+rVV10": 1.6, "HSE06-D3(BJ)": 1.73, "rev-vdW-DF2": 1.66, "RPBE": 1.8}, "agreement": "The slab's 3 methods with dispersion span 0.13 eV, or 8% of r²SCAN+rVV10's value.", "zero_point_term_to_add_eV": {"r²SCAN+rVV10": 0.04}}, {"quantity": "saddle's energy from the gas", "definition": "The energy of saddle 3 less that of the reactants apart. It's negative where the saddle lies below the gas's level. Each method takes its own largest such value, among the sound states that it calculated, so in RPBE it's from the reactants apart to saddle 2.", "eV": {"r²SCAN+rVV10": 0.86, "HSE06-D3(BJ)": 1.06, "rev-vdW-DF2": 0.98, "RPBE": 1.36}, "agreement": "The slab's 3 methods with dispersion agree on the sign, and span 0.20 eV, or 23% of r²SCAN+rVV10's value. RPBE, without dispersion, has the same sign as r²SCAN+rVV10.", "zero_point_term_to_add_eV": {"r²SCAN+rVV10": 0.11}}, {"quantity": "reverse barrier", "definition": "The energy of saddle 3 less that of the path's end. It's the largest such rise on the way back from the path's end. Each method takes its own largest such value, among the sound states that it calculated, so in RPBE it's from the path's end to saddle 2.", "eV": {"r²SCAN+rVV10": 1.32, "HSE06-D3(BJ)": 1.3, "rev-vdW-DF2": 1.28, "RPBE": 1.37}, "agreement": "The slab's 3 methods with dispersion span 0.04 eV, or 3% of r²SCAN+rVV10's value.", "zero_point_term_to_add_eV": {"r²SCAN+rVV10": 0.01}}, {"quantity": "largest rise", "definition": "Each method's own largest rise from one state to a later one, between the reactants and the products, among the states that it calculated. In r²SCAN+rVV10 it's from the path's start to saddle 3.", "eV": {"r²SCAN+rVV10": 1.6, "HSE06-D3(BJ)": 1.73, "rev-vdW-DF2": 1.66, "RPBE": 1.8}, "agreement": "The slab's 3 methods with dispersion span 0.13 eV, or 8% of r²SCAN+rVV10's value.", "zero_point_term_to_add_eV": {"r²SCAN+rVV10": 0.04}}, {"quantity": "adsorption energy", "definition": "The energy of the path's start less that of the reactants apart. It's negative where the gas binds, before it reacts. Only places near the reacting sites were searched.", "eV": {"r²SCAN+rVV10": -0.73, "HSE06-D3(BJ)": -0.68, "rev-vdW-DF2": -0.69, "RPBE": -0.44}, "agreement": "The slab's 3 methods with dispersion agree on the sign, and span 0.05 eV, or 7% of r²SCAN+rVV10's value. RPBE, without dispersion, has the same sign as r²SCAN+rVV10.", "zero_point_term_to_add_eV": {"r²SCAN+rVV10": 0.07}}, {"quantity": "reaction energy", "definition": "The energy of the path's end less that of the reactants apart. It's negative where the step releases energy. The product is the minimum in which this path ends, and may not be the lowest.", "eV": {"r²SCAN+rVV10": -0.46, "HSE06-D3(BJ)": -0.25, "rev-vdW-DF2": -0.31, "RPBE": 0.0}, "agreement": "The slab's 3 methods with dispersion agree on the sign, and span 0.21 eV, or 46% of r²SCAN+rVV10's value.", "zero_point_term_to_add_eV": {"r²SCAN+rVV10": 0.11}}], "rate_constants": {"about": "log₁₀ of rates in s⁻¹ over one saddle at one site, by harmonic transition-state theory. Each takes its method's energies, and r²SCAN+rVV10's quantum vibrations of the atoms that the zero-point terms cover, with those under 50 cm⁻¹ raised to that. The spread is that of the methods with dispersion. It isn't the whole error, since tunnelling, other paths, anharmonic motion and the other atoms' entropy are left out. None is given where a barrier is too low for the theory, or from a molecule that the method binds by under 3kT. They haven't been checked against measurements, and aren't rates of growth or etching.", "tables": [{"of": "From the gas over saddle 3. It's for a free site and an ideal gas at 1 Torr, and holds while adsorbed molecules mostly desorb again. None is given where they would mostly fill the site. In RPBE another of the path's rises is larger, so there the step can be slower than this.", "rates": [{"celsius": 250, "log10_per_second": {"r²SCAN+rVV10": -6.8, "HSE06-D3(BJ)": -8.7, "rev-vdW-DF2": -7.9, "RPBE": -11.2}, "spread_in_decades": 1.9}, {"celsius": 600, "log10_per_second": {"r²SCAN+rVV10": -3.1, "HSE06-D3(BJ)": -4.2, "rev-vdW-DF2": -3.8, "RPBE": -5.8}, "spread_in_decades": 1.1}]}, {"of": "From the path's start over saddle 3. The molecule can desorb instead, so this doesn't rank gases by how readily they react. In RPBE another of the path's rises is larger, so there the step can be slower than this.", "rates": [{"celsius": 25, "log10_per_second": {"r²SCAN+rVV10": -15.8, "HSE06-D3(BJ)": -18.1, "rev-vdW-DF2": -16.9, "RPBE": -18.6}, "spread_in_decades": 2.3}, {"celsius": 250, "log10_per_second": {"r²SCAN+rVV10": -3.8, "HSE06-D3(BJ)": -5.2, "rev-vdW-DF2": -4.5, "RPBE": -5.4}, "spread_in_decades": 1.4}, {"celsius": 600, "log10_per_second": {"r²SCAN+rVV10": 2.5, "HSE06-D3(BJ)": 1.7, "rev-vdW-DF2": 2.1, "RPBE": 1.5}, "spread_in_decades": 0.8}]}, {"of": "Backwards from the path's end over saddle 3. In RPBE another of the path's rises is larger, so there the step can be slower than this.", "rates": [{"celsius": 25, "log10_per_second": {"r²SCAN+rVV10": -9.8, "HSE06-D3(BJ)": -9.5, "rev-vdW-DF2": -9.1, "RPBE": -9.8}, "spread_in_decades": 0.7}, {"celsius": 250, "log10_per_second": {"r²SCAN+rVV10": -0.1, "HSE06-D3(BJ)": 0.1, "rev-vdW-DF2": 0.3, "RPBE": -0.1}, "spread_in_decades": 0.4}, {"celsius": 600, "log10_per_second": {"r²SCAN+rVV10": 5.1, "HSE06-D3(BJ)": 5.2, "rev-vdW-DF2": 5.3, "RPBE": 5.1}, "spread_in_decades": 0.2}]}]}, "notes": ["A separate search over sites and conformers found no product of this equation alone that lies more than 0.05 eV below this path's."], "states": {"about": "All of these are r²SCAN+rVV10's, unless a key names another method. An atom's number is its place in the cell, and a bonded neighbour is any atom within about 1.3 times the sum of the covalent radii, which at a saddle can be a mere contact. Energies count from the surface before the step, with any arriving gas far away. An imaginary wavenumber is from DFT's curvature along a direction that the optimiser's model gave, so its size is roughly a lower limit. Stiff vibrations are the harmonic ones above 1300 cm⁻¹, of the atoms around the reacting bonds alone. A slab's gap and edges are those of the whole thin slab at its k-points, surface states and underside included, so they aren't the material's own. Where a molecule has no bound empty level, its LUMO is a state of its box. The dipole is the whole cell's, and is positive where its positive end is on top. Bader's charges are from VASP's smooth valence density, in basins that critic2 found, and in tests lay up to 0.23 e from those of our DFT code (about 6% of Si's, and 10% of H's). ", "in_order": [{"state": "the surface before the step", "is": "a minimum", "lengths_Å": {"Si85–N79": 1.74}, "stiff_vibrations_per_cm": [3310, 3347, 3390, 3435], "bonded_neighbours_Å": {"N79": "Si67 1.73, Si43 1.73, Si85 1.74", "Si85": "O157 1.64, N99 1.71, N94 1.72, N79 1.74"}, "bader_charges_e": {"N79": -2.33, "Si85": 3.13}, "gap_eV": {"r²SCAN+rVV10": 3.91, "HSE06-D3(BJ)": 4.36}, "band_edges_from_the_vacuum_eV": {"r²SCAN+rVV10": {"highest_filled": -4.48, "lowest_empty": -0.57}, "HSE06-D3(BJ)": {"highest_filled": -5.1, "lowest_empty": -0.75}}, "dipole_e_Å": 0.55}, {"state": "the arriving gas", "is": "a molecule of HF", "lengths_Å": {"F159–H160": 0.92}, "stiff_vibrations_per_cm": [4055], "bonded_neighbours_Å": {"F159": "H160 0.92", "H160": "F159 0.92"}, "bader_charges_e": {"F159": -0.77, "H160": 0.77}, "homo_lumo_gap_eV": {"r²SCAN+rVV10": 9.72, "HSE06-D3(BJ)": 10.73}}, {"state": "the path's start", "is": "a minimum", "energy_eV": -0.73, "lengths_Å": {"Si85–F159": 3.27, "N79–H160": 4.05, "F159–H160": 0.97, "Si85–N79": 1.72}, "stiff_vibrations_per_cm": [3026, 3175, 3279, 3376, 3409], "bonded_neighbours_Å": {"N79": "Si85 1.72, Si67 1.73, Si43 1.73", "Si85": "O157 1.67, N99 1.70, N94 1.71, N79 1.72", "F159": "H160 0.97", "H160": "F159 0.97"}, "bader_charges_e": {"N79": -2.33, "Si85": 3.13, "F159": -0.82, "H160": 0.75, "sum over the atoms from the gas": -0.06}, "gap_eV": {"r²SCAN+rVV10": 4.07, "HSE06-D3(BJ)": 4.57}, "dipole_e_Å": 0.26}, {"state": "saddle 1", "is": "a saddle", "energy_eV": 0.19, "lengths_Å": {"Si85–F159": 1.98, "N79–H160": 3.46, "F159–H160": 1.75, "Si85–N79": 1.89}, "angles_deg": {"H160–F159–Si85": 69, "N79–Si85–F159": 163, "F159–H160–N79": 88, "Si85–N79–H160": 32}, "stiff_vibrations_per_cm": [1613, 3020, 3053, 3317, 3506, 3611], "bonded_neighbours_Å": {"N79": "Si67 1.70, Si43 1.74, Si85 1.89", "Si85": "O157 1.70, N99 1.71, N94 1.72, N79 1.89, F159 1.98", "F159": "Si85 1.98", "H160": "O157 0.97"}, "bader_charges_e": {"N79": -2.29, "Si85": 3.14, "F159": -0.87, "H160": 0.68, "sum over the atoms from the gas": -0.19}, "gap_eV": {"r²SCAN+rVV10": 3.95, "HSE06-D3(BJ)": 4.46}, "dipole_e_Å": 0.39, "other_bonds_since_the_reactants": "N103–H158 and O157–H160 formed, and O157–H158 parted"}, {"state": "intermediate 1", "is": "a minimum", "energy_eV": 0.19, "lengths_Å": {"Si85–F159": 1.92, "N79–H160": 3.46, "F159–H160": 1.79, "Si85–N79": 1.91}, "other_bonds_since_the_reactants": "N103–H158 and O157–H160 formed, and O157–H158 parted"}, {"state": "saddle 2", "is": "a saddle", "energy_eV": 0.84, "lengths_Å": {"Si85–F159": 1.77, "N79–H160": 3.12, "F159–H160": 2.75, "Si85–N79": 2.03}, "angles_deg": {"H160–F159–Si85": 55, "N79–Si85–F159": 166, "F159–H160–N79": 80, "Si85–N79–H160": 46}, "imaginary_wavenumber_per_cm": 578, "stiff_vibrations_per_cm": [1625, 2963, 3090, 3409, 3493, 3864], "bonded_neighbours_Å": {"N79": "Si67 1.69, Si43 1.72, Si85 2.03", "Si85": "O157 1.69, N99 1.71, N94 1.73, N79 2.03, F159 1.77", "F159": "Si85 1.77", "H160": "O157 0.96"}, "bader_charges_e": {"N79": -2.26, "Si85": 3.16, "F159": -0.88, "H160": 0.65, "sum over the atoms from the gas": -0.23}, "gap_eV": {"r²SCAN+rVV10": 3.8, "HSE06-D3(BJ)": 4.34}, "dipole_e_Å": 0.42, "other_bonds_since_the_reactants": "N103–H158 and O157–H160 formed, and O157–H158 parted"}, {"state": "intermediate 2", "is": "a minimum", "energy_eV": 0.64, "lengths_Å": {"Si85–F159": 1.74, "N79–H160": 2.5, "F159–H160": 3.14, "Si85–N79": 2.07}, "other_bonds_since_the_reactants": "N103–H158 and O157–H160 formed, and O157–H158 parted"}, {"state": "saddle 3", "is": "a saddle", "energy_eV": 0.86, "lengths_Å": {"Si85–F159": 1.63, "N79–H160": 1.81, "F159–H160": 3.26, "Si85–N79": 2.79}, "angles_deg": {"H160–F159–Si85": 28, "N79–Si85–F159": 161, "F159–H160–N79": 116, "Si85–N79–H160": 45}, "stiff_vibrations_per_cm": [1335, 1595, 3116, 3160, 3232, 3395, 3433], "bonded_neighbours_Å": {"N79": "Si67 1.64, Si43 1.67", "Si85": "F159 1.63, O157 1.63, N94 1.70, N99 1.70", "F159": "Si85 1.63", "H160": "O157 1.00"}, "bader_charges_e": {"N79": -2.22, "Si85": 3.17, "F159": -0.87, "H160": 0.64, "sum over the atoms from the gas": -0.22}, "gap_eV": {"r²SCAN+rVV10": 3.71, "HSE06-D3(BJ)": 4.21}, "dipole_e_Å": 0.5, "other_bonds_since_the_reactants": "N103–H158 and O157–H160 formed, and O157–H158 parted"}, {"state": "the path's end", "is": "a minimum", "energy_eV": -0.46, "lengths_Å": {"Si85–F159": 1.62, "N79–H160": 1.02, "F159–H160": 4.02, "Si85–N79": 2.93}, "stiff_vibrations_per_cm": [1306, 3122, 3312, 3330, 3412, 3437], "bonded_neighbours_Å": {"N79": "H160 1.02, Si43 1.70, Si67 1.71", "Si85": "O157 1.62, F159 1.62, N99 1.70, N94 1.71", "F159": "Si85 1.62", "H160": "N79 1.02"}, "bader_charges_e": {"N79": -2.01, "Si85": 3.17, "F159": -0.87, "H160": 0.44, "sum over the atoms from the gas": -0.42}, "gap_eV": {"r²SCAN+rVV10": 4.07, "HSE06-D3(BJ)": 4.56}, "dipole_e_Å": 0.29}]}, "structures": {"about": "Positions in Å of the reacting groups and the atoms that hold them, with the vacuum along +z. The minima and saddles are r²SCAN+rVV10's. The slab is periodic in its plane, so two bonded atoms may be printed a cell apart.", "the path's start": "Si43 1.50 2.21 10.09; Si67 2.68 -0.20 11.55; N79 1.95 1.37 11.53; Si85 1.53 2.23 12.97; N94 2.19 3.79 13.17; N99 -0.16 2.41 12.93; O157 1.99 1.32 14.29; F159 0.54 2.31 16.08; H160 1.14 1.86 15.47", "saddle 1": "Si43 1.51 2.20 10.14; Si67 2.68 -0.13 11.52; N79 1.91 1.39 11.63; Si85 1.47 2.25 13.26; N94 2.20 3.81 13.15; N99 -0.19 2.36 12.92; O157 2.36 1.14 14.18; F159 0.84 2.61 15.10; H160 2.09 1.39 15.08", "saddle 2": "Si43 1.51 2.19 10.16; Si67 2.67 -0.11 11.52; N79 1.91 1.39 11.63; Si85 1.45 2.29 13.40; N94 2.21 3.81 13.16; N99 -0.20 2.34 12.94; O157 2.32 1.08 14.20; F159 0.87 2.68 15.03; H160 3.20 1.34 14.47", "saddle 3": "Si43 1.52 2.17 10.16; Si67 2.68 -0.16 11.45; N79 1.96 1.31 11.52; Si85 1.21 2.60 13.88; N94 2.12 3.93 13.34; N99 -0.28 2.46 13.08; O157 2.20 1.33 14.16; F159 0.69 2.85 15.40; H160 2.54 1.29 13.23", "the path's end": "Si43 1.51 2.21 10.08; Si67 2.70 -0.24 11.52; N79 2.01 1.33 11.45; Si85 1.18 2.56 13.97; N94 2.11 3.86 13.36; N99 -0.28 2.44 13.09; O157 2.05 1.26 14.34; F159 0.61 2.95 15.44; H160 2.53 1.96 12.06"}, "run_times": ["relaxations with the learned potential PET-MAD and D3(BJ) (158 atoms): 111 s on 8 vCPUs (AMD EPYC).", "search for the lowest product with the learned potential PET-MAD and D3(BJ) (160 atoms): 749 s on 16 vCPUs (AMD EPYC).", "search for the step's paths with the learned potential PET-MAD and D3(BJ) (160 atoms): 5,571 s on 16 vCPUs (AMD EPYC).", "starts for a second search with the learned potential PET-MAD and D3(BJ) (160 atoms): 319 s on 8 vCPUs (AMD EPYC).", "searches for saddles and their ends with a learned potential, and not DFT (160 atoms): 109 s on one shared H100.", "single points on a second search's paths with the learned potential PET-MAD and D3(BJ) (160 atoms): 67 s on 4 vCPUs (Intel Xeon).", "search for adsorbed complexes with the learned potential PET-MAD and D3(BJ), 2 runs (160 atoms): 628 to 890 s each on 16 vCPUs (AMD EPYC).", "single points of a molecule or a capped cluster in HSE06-D3(BJ), ωB97M-V, r²SCAN+rVV10, in a triple-zeta basis, in PySCF (2 atoms): 10 s on 8 vCPUs (AMD EPYC).", "CCSD(T) of a molecule or a capped cluster in a triple-zeta basis, with MP2 in a quadruple-zeta one, in PySCF (2 atoms): 10 s on 8 vCPUs (AMD EPYC)."]}